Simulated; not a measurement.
{"formula": "MoRuP", "space_group": "P-62m", "property": "electric field gradients and quadrupole couplings", "method": {"name": "r²SCAN", "program": "dft", "known_error": "In our tests on 74 crystals, none a known magnet or with a U, 83 quadrupole couplings lay typically 10% from the measured ones, but small ones can be far off, and in four salts with nearly degenerate d orbitals Fe's Mössbauer splittings were mostly 1.6 to 3 times too large."}, "notes": ["The gradients are for atoms at rest. Vzz is the tensor's principal value of largest size. A coupling is the size of eQVzz/h, for the isotope's tabulated quadrupole moment Q (Stone, IAEA, INDC(NDS)-0833, 2021). A site's number counts its element's sites in the structure's order."], "caution": "Some of these results are doubtful; see the notes after them.", "values": {"sites": {"Mo": {"Vzz_1e21_V_per_m2": -9.33, "asymmetry": 0.79, "Vzz_axis": "at right angles to c (towards a neighbouring P)", "isotope": "95Mo", "quadrupole_coupling_size_MHz": 4.96, "highest_NQR_line_MHz": 1.36}, "Ru": {"Vzz_1e21_V_per_m2": -4.77, "asymmetry": 0.07, "isotope": "101Ru", "quadrupole_coupling_size_MHz": 53.1, "highest_NQR_line_MHz": 15.9}, "P1": {"Vzz_1e21_V_per_m2": 1.62, "asymmetry": 0.01}, "P2": {"Vzz_1e21_V_per_m2": 3.82, "asymmetry": 0.02}}}, "structure": {"cell": {"a": 6.055, "c": 3.839}, "sites": [["Mo", "3f", 0.4054, 0, 0], ["Ru", "3g", 0.7383, 0, 0.5], ["P", "1a", 0, 0, 0], ["P", "2d", "1/3", "2/3", 0.5]], "relaxed_in": "r²SCAN", "starting_structure": "a calculated one from the Materials Project"}, "ground_state": {"method": "r²SCAN", "program": "dft", "energy_above_hull_meV_per_atom": 43, "magnetic_order": "ferrimagnetic", "kind_of_order_is_decided_in_this_method": false}, "notes_on_the_results": {"notes": ["By Löwdin's projections, Mo's d orbitals hold 5.37 electrons, and dxy + dx²−y² − (dxz + dyz)/2 − dz² is −0.14, with z along the axis of Vzz. These counts move charge from anions to cations, so they compare only between sites with like neighbours, and to about 0.03 electron. A positive imbalance makes Vzz more positive, but uneven p orbitals, which aren't counted, often outweigh it.", "At Ru, P1 and P2, a coarser mesh of k-points may change the gradient by up to a quarter, or by 0.04 × 10²¹ V/m² where it is small.", "The gradients are those of the magnetic state, whose order, uneven filling of the orbitals or slight distortion can give a site a gradient or an asymmetry that the structure's symmetry forbids. Where it makes a site's atoms differ, the largest is given. Vzz runs from −4.77 to −4.12 at Ru. An NQR line leaves out the hyperfine field of that order, which would split it.", "The remaining notes are on the crystal's structure and ground state.", "The crystal lies 43 meV per atom above another structure of this formula, a measured one (COD 1532784) in space group Pnma.", "The magnetic order is undecided, since the lowest states are too close to rank with confidence. DFT often gives a metal weak moments that the real one lacks, so this one's may not be real."]}, "run_times": {"this_property": ["r²SCAN single point with electric field gradients, 2 runs (9 atoms, spin-polarised): 73 s (1,512 k-points) and 2.2 min (3,200 k-points) on 16 vCPUs (AMD EPYC).", "r²SCAN single point (9 atoms, 832 k-points, spin-polarised): 54 s on 16 vCPUs (AMD EPYC).", "Together these used 69 vCPU-minutes."]}}